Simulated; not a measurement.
{"formula": "NaLaGa4", "space_group": "P-6m2", "property": "relaxed structure and formation energy", "method": {"name": "r²SCAN", "program": "dft", "known_error": "On alloys and other crystals with few anions or none in our tests, it missed measured formation enthalpies by 0.05 eV per atom and volumes by 1.5% on average. Its competing phases and elements may have used any of our builds. Put on one zero, their energies agreed within 0.13 meV per atom in nine of ten, but about one magnetic run in fifty ended in another state."}, "notes": ["A learned potential took the relaxation's first steps, and DFT finished it. No distortion of lower symmetry was looked for, except any that an order of spins or orbitals brings, so the crystal may be unstable against one.", "The hull is built from a list of measured and predicted phases of these elements, in the same method. Most of those were relaxed by a learned potential and then loosely by DFT, which in a few left the potential's cell as it was.", "The states at the Fermi level are averaged over about 0.1 eV.", "A label such as Ga1 counts that element's sites, in the structure's order.", "Our list of phases has no other structure of this formula, so none was compared."], "structure": {"cell": {"a": 4.47, "c": 7.347}, "sites": [["Na", "1a", 0, 0, 0], ["La", "1b", 0, 0, 0.5], ["Ga", "2h", "1/3", "2/3", 0.1907], ["Ga", "2i", "2/3", "1/3", 0.2711]], "relaxed_in": "r²SCAN", "before_relaxation": {"source": "a calculated one from the Alexandria database", "space_group": "P-6m2", "cell": {"a": 4.529, "c": 7.319}, "sites": [["Na", "1a", 0, 0, 0], ["La", "1b", 0, 0, 0.5], ["Ga", "2h", "1/3", "2/3", 0.1949], ["Ga", "2i", "2/3", "1/3", 0.2753]]}}, "values": {"formation_energy_eV_per_atom": -0.522, "energy_above_hull_meV_per_atom": 5, "cohesive_energy_eV_per_atom": 3.25, "band_gap_eV": 0.0, "states_at_fermi_level_per_eV_per_atom": 0.04, "unenhanced_sommerfeld_coefficient_mJ_per_K2_per_mol_of_atoms": 0.11, "density_g_per_cm3": 5.76, "volume_Å3_per_atom": 21.19, "magnetic_order": "none", "dimensions_of_bonding": 3, "is_polar": false, "nearest_neighbours_Å": {"Ga–Ga": 2.65, "Na–Ga": 2.94, "La–Ga": 3.08}, "neighbours": {"Na": "12 Ga (6 at 2.94 and 6 at 3.26 Å) and 2 La at 3.67 Å", "La": "12 Ga (6 at 3.08 and 6 at 3.44 Å) and 2 Na at 3.67 Å", "Ga1": "4 Ga (3 at 2.65 and 1 at 2.80 Å), 3 Na at 2.94 Å and 3 La at 3.44 Å", "Ga2": "3 Ga at 2.65 Å, 3 La at 3.08 Å and 3 Na at 3.26 Å"}, "lowest_mixture_of_other_formulas": [{"formula": "Na7Ga13", "space_group": "R-3m", "share_of_atoms": 0.476, "formation_energy_eV_per_atom": -0.23}, {"formula": "LaGa2", "space_group": "P6/mmm", "share_of_atoms": 0.393, "formation_energy_eV_per_atom": -0.819, "structure_is_from": "the Materials Project"}, {"formula": "La3Ga8", "space_group": "Immm", "share_of_atoms": 0.131, "formation_energy_eV_per_atom": -0.727, "structure_is_from": "Alexandria"}], "energy_above_that_mixture_meV_per_atom": 5}, "notes_on_the_results": {"notes": ["The formation energy is relative to bcc Na, double hcp La and α-Ga.", "The relaxed crystal is itself among the listed phases, one from Alexandria.", "No moments survive from a start with parallel spins.", "It has no gap, as the valence and conduction bands overlap, by at least 0.25 eV."]}, "run_times": {"relaxation_and_ground_state": ["The learned potential PET-MAD, first guess at the structure, which DFT may not use (6 atoms): 12 s on 4 vCPUs (AMD EPYC).", "r²SCAN single point, 4 runs (6 atoms): from 7 s (320 k-points, light settings) to 18 s (320 k-points, spin-polarised, light settings) on 4 vCPUs (Intel Xeon), summing to 56 s.", "r²SCAN relaxation (6 atoms, 405 k-points, 6 steps): 24 s on 4 vCPUs (Intel Xeon).", "r²SCAN single point with band energies, 3 runs (6 atoms, 486 k-points): from 17 s (bands at 6 k-points) to 33 s (bands at 155 k-points) on 4 vCPUs (Intel Xeon), summing to 73 s.", "r²SCAN single point with band energies (6 atoms, 486 k-points, bands at 469 k-points): 12 s on 16 vCPUs (Intel Xeon).", "Together these used 14 vCPU-minutes."]}}